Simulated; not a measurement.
{"title": "Infrared bands before and after a step. Co-reactant's ligand exchange, on amorphous SiO₂ with 4.1 OH per nm²: first SiHCl₃ binds at O–H and loses Cl as HCl; and in this step H₂O replaces the grafted group's Cl with OH, releasing HCl", "sort": "co-reactant's ligand exchange", "process": "Steps of this sort occur in a co-reactant's half-cycle of atomic layer deposition. These molecules and this surface are one of many combinations that were calculated for comparison, and need not be a working process.", "equation": "O–SiHCl₂* + H₂O → O–SiHCl(OH)* + HCl", "notation": "A star marks what is bound to the surface. The atoms before a grafted atom count the surface's hydrogens that its ligands have taken, and it may be bonded to more.", "surface": "amorphous SiO₂ with 4.1 OH per nm², carrying the product of O–H* + SiHCl₃ → O–SiHCl₂* + HCl. Its Si atom is bonded to one O of the face's own", "molecules": ["SiHCl₃, trichlorosilane (TCS)", "H₂O, water", "HCl, hydrogen chloride"], "series": [{"series": "on several surfaces: first SiHCl₃ binds at X–H and loses Cl as HCl; and in this step H₂O replaces the grafted group's Cl with OH, releasing HCl", "what_changes": "the surface", "here": "amorphous SiO₂ with 4.1 OH per nm²"}, {"series": "on amorphous SiO₂ with 4.1 OH per nm²: first SiHL₃ binds at O–H and loses L as HL; and in this step H₂O replaces the grafted group's L with OH, releasing HL", "what_changes": "the ligand L", "here": "Cl"}, {"series": "on amorphous SiO₂ with 4.1 OH per nm²: first a precursor of Si binds at O–H and loses Cl as HCl; and in this step H₂O replaces the grafted group's Cl with OH, releasing HCl", "what_changes": "the rest of the precursor", "here": "SiHCl₃"}, {"series": "on amorphous SiO₂ with 4.1 OH per nm²: H₂O replaces one Cl of grafted SiHCl₃", "what_changes": "the number of ligands lost to the surface before", "here": 1}], "method": {"structures": "The slab was cut from a glass that the learned potential PET-MAD-S 1.6 quenched from the melt, and that r²SCAN+rVV10 relaxed to zero stress. Its lower part is held, and the cut bonds there are capped with H or OH. That potential chose which silanols to condense, and annealed the top, and r²SCAN+rVV10 then chose among several forms. This is one patch of 1.5 nm² of one glass, whose sites differ from each other and from other patches'. It has strained small rings, and hollows about 5 Å deep. A learned potential (or in a few steps a rule) proposed the step's product, and r²SCAN+rVV10 in our DFT code relaxed it and the surface before the step. Lower forms may exist. The periodic cell is 12.05 by 12.04 Å at 91°, with about 10 Å of vacuum along z. For this record each method relaxed all but the 34 held atoms again, in that same cell, by our quasi-Newton optimiser on VASP's forces, to 0.015 eV/Å unless a doubt says otherwise.", "dft": "Plane-wave PAW DFT in VASP 6.6.1, with a cutoff of 520 eV, the Γ point alone, Gaussian smearing of 0.01 eV, a dipole correction, and no spin unless a note says so. A value is r²SCAN+rVV10's unless it names another method.", "vibrations": "Each method's force constants are from central differences of its forces, at ±0.03 Å, or ±0.015 Å for an H on C, N, O, F or another H. Only the atoms whose positions are listed move: the added and the reacting groups, some other groups whose bond to H the step stretches, shortens or turns, and some of the atoms that hold them. The others are held in place, and atoms that a translation of the slab relates share their constants.", "bands": "A band gathers nearby modes with one assignment, and gives their summed intensity and their mean wavenumber, weighted by the intensities of r²SCAN+rVV10's modes. Another method's modes, and those with every moving H replaced by D, are matched by overlap, and left out where that is poor. Modes under 300 cm⁻¹ aren't given, nor the slab's own, nor most that are dark because like groups move out of phase. A band's coupling is the kinetic energy that the held neighbours would have as free masses, as a share of its own. It's stated from 4%, where the band is less sure, and the band is left out from 8%, or from 30% for a ligand's own motion. Some that are given still lie among the slab's own phonons, and would mix with them.", "assignments": "Our code makes the assignments, by each bond's share of the potential energy and the bends' kinetic energies. Shares are rough for bends, and for bonds in a ring or a bridge, so a name with a share under half is unsure too. “On” lists a group's bonded neighbours, and a dash says nothing of a bond's order. Symmetric and antisymmetric compare a bridge's bonds to like atoms, and otherwise the like bonds of the atom that is named first. A skeletal bend changes the directions of the named atom's bonds to heavy atoms. Its share is scaled down above 1100 cm⁻¹, where such motion is mostly recoil. A group is called hydrogen-bonded if its H points towards a C, N, O or F within 2.2 Å, and weakly so within 2.6 Å. Those limits are 2.3 and 2.9 Å for a heavier chalcogen or halogen, and 1.8 and 2.05 Å for a hydride. A force constant is the Cartesian one between the bond's two atoms, along the bond, and not a valence one.", "intensities": "An intensity is the usual double-harmonic one, per mole of cells, for only the named directions of the field. The normal one is from the slope of the whole cell's dipole, so it includes the slab's screening, and is that for a field in the vacuum. That slope is found from the forces in fields of ±0.1 V/Å in PBEsol, and otherwise from the displacements. The in-plane one sums both directions, from PBEsol's Born charges by perturbation theory, with no dipole correction. These are rough on so few k-points, and what their sum misses zero by is taken off the slab's own heavy atoms. ", "anharmonicity": "“With anharmonicity” is an estimate for stretches of H, which takes each bond as a Morse oscillator whose exponent is from DFT's forces at ±0.06 Å, with one exponent for all of a carbon's H. It's rough for hydrogen-bonded groups."}, "known_errors": ["Against 27 measured bands of groups on oxides and nitrides, mostly as powders or films, r²SCAN+rVV10's wavenumbers (with anharmonicity for stretches of H, and otherwise harmonic) are a median 1.5% off, or 27 cm⁻¹, with 11 too high. 25 are within 6%, and the worst is 9% off. Of 24 differences of 20 cm⁻¹ or more between like bands, 19 have the right sign, and their median error is 60%. 2 more measured bands couldn't be matched with a calculated one. 1 hadn't finished, and couldn't turn the verdict. That missed our marks, which were a median of 2.5%, nine in ten within 6%, four signs in five, and differences to 50%.", "Intensities weren't checked on surfaces. In 21 measured bands of 8 small gases, r²SCAN+rVV10's are a median 18% off, and lie between 0.7 and 1.6 times the measured ones, which are themselves unsure by 10 to 20%.", "The former's intensities of over 10 km/mol changed by a median of under 1% (at most 87%).", "The former's intensities of over 10 km/mol changed by a median 3% (at most 25%).", "Wavenumbers are unscaled, and are for this one structure at rest, with its periodic images moving in phase. Overtones, Fermi resonances, line widths, temperature, other conformers and sites, and coupling to groups that are held are all left out."], "before_the_step": {"moving_atoms": "Si₄H₃O₃Cl₂", "modes_given": "13 of 36", "bands": [{"assignment": "O–H stretch of hydrogen-bonded OH on Si", "at": "O95", "modes": 1, "harmonic_per_cm": {"r²SCAN+rVV10": 3554, "rev-vdW-DF2": 3401, "PBEsol": 3306}, "with_anharmonicity_per_cm": 3332, "harmonic_with_D_per_cm": 2588, "bond_Å": {"r²SCAN+rVV10": 0.975, "rev-vdW-DF2": 0.987, "PBEsol": 0.995}, "force_constant_eV_per_Å2": 43.2, "hydrogen_bond": "1.86 Å from H to O"}, {"assignment": "O–H stretch of hydrogen-bonded OH on Si", "at": "O97", "modes": 1, "harmonic_per_cm": {"r²SCAN+rVV10": 3419, "rev-vdW-DF2": 3272, "PBEsol": 3137}, "with_anharmonicity_per_cm": 3169, "harmonic_with_D_per_cm": 2493, "normal_intensity_km_per_mol": {"r²SCAN+rVV10": 0.0, "rev-vdW-DF2": 0.0, "PBEsol": 0.0}, "bond_Å": {"r²SCAN+rVV10": 0.979, "rev-vdW-DF2": 0.992, "PBEsol": 1.002}, "force_constant_eV_per_Å2": 40.6, "hydrogen_bond": "1.68 Å from H to O"}, {"assignment": "Si–H stretch of SiH on two Cl and O", "at": "Si101", "modes": 1, "harmonic_per_cm": {"r²SCAN+rVV10": 2324, "rev-vdW-DF2": 2254, "PBEsol": 2247}, "with_anharmonicity_per_cm": 2248, "harmonic_with_D_per_cm": 1674, "normal_intensity_km_per_mol": {"r²SCAN+rVV10": 12, "rev-vdW-DF2": 8.2, "PBEsol": 7.0}, "in_plane_intensity_km_per_mol": {"PBEsol": 35}, "bond_Å": {"r²SCAN+rVV10": 1.462, "rev-vdW-DF2": 1.473, "PBEsol": 1.478}, "force_constant_eV_per_Å2": 18.8}, {"assignment": "antisymmetric Si–O stretch of O on two Si", "at": "O92", "modes": 1, "harmonic_per_cm": {"r²SCAN+rVV10": 1149, "rev-vdW-DF2": 1104, "PBEsol": 1124}, "harmonic_with_D_per_cm": 1145, "bond_Å": {"r²SCAN+rVV10": 1.612, "rev-vdW-DF2": 1.626, "PBEsol": 1.622}, "force_constant_eV_per_Å2": 27.5}, {"assignment": "bend of OH on Si", "at": "O95", "share_percent": 79, "modes": 1, "harmonic_per_cm": {"r²SCAN+rVV10": 1137, "rev-vdW-DF2": 1141, "PBEsol": 1178}, "harmonic_with_D_per_cm": 845, "normal_intensity_km_per_mol": {"r²SCAN+rVV10": 0.2, "rev-vdW-DF2": 30, "PBEsol": 25}}, {"assignment": "Si–O stretch of OH on Si", "at": "O97", "share_percent": 51, "mixed_with": "bend of OH on Si (27%); motion of the slab's own bonds (21%)", "modes": 1, "harmonic_per_cm": {"r²SCAN+rVV10": 1062, "rev-vdW-DF2": 1042, "PBEsol": 1062}, "normal_intensity_km_per_mol": {"r²SCAN+rVV10": 0.5, "rev-vdW-DF2": 1.5, "PBEsol": 2.1}, "bond_Å": {"r²SCAN+rVV10": 1.594, "rev-vdW-DF2": 1.606, "PBEsol": 1.601}, "force_constant_eV_per_Å2": 32.4}, {"assignment": "bend of OH on Si", "at": "O97", "share_percent": 44, "mixed_with": "Si–O stretch of OH on Si (40%)", "modes": 1, "harmonic_per_cm": {"r²SCAN+rVV10": 992, "rev-vdW-DF2": 974, "PBEsol": 992}}, {"assignment": "Si–O stretch of OH on Si", "at": "O95", "modes": 1, "harmonic_per_cm": {"r²SCAN+rVV10": 942, "rev-vdW-DF2": 910, "PBEsol": 919}, "harmonic_with_D_per_cm": 938, "bond_Å": {"r²SCAN+rVV10": 1.626, "rev-vdW-DF2": 1.639, "PBEsol": 1.638}, "force_constant_eV_per_Å2": 26.2}, {"assignment": "bend of SiH on two Cl and O", "at": "Si101", "share_percent": 63, "mixed_with": "skeletal bend at SiH on two Cl and O (17%)", "modes": 1, "harmonic_per_cm": {"r²SCAN+rVV10": 850, "rev-vdW-DF2": 813, "PBEsol": 806}}, {"assignment": "bend of SiH on two Cl and O", "at": "Si101", "modes": 1, "harmonic_per_cm": {"r²SCAN+rVV10": 811, "rev-vdW-DF2": 772, "PBEsol": 762}}, {"assignment": "antisymmetric Si–Cl stretch of Cl on Si", "at": "Cl103 Cl104", "coupling_percent": 4, "modes": 1, "harmonic_per_cm": {"r²SCAN+rVV10": 578, "rev-vdW-DF2": 557, "PBEsol": 569}, "harmonic_with_D_per_cm": 545, "bond_Å": {"r²SCAN+rVV10": 2.037, "rev-vdW-DF2": 2.052, "PBEsol": 2.041}, "force_constant_eV_per_Å2": 15.3}, {"assignment": "torsion of OH on Si", "at": "O95", "coupling_percent": 6, "modes": 1, "harmonic_per_cm": {"r²SCAN+rVV10": 527, "rev-vdW-DF2": 536, "PBEsol": 603}, "harmonic_with_D_per_cm": 378}, {"assignment": "symmetric Si–Cl stretch of Cl on Si", "at": "Cl103 Cl104", "coupling_percent": 8, "modes": 1, "harmonic_per_cm": {"r²SCAN+rVV10": 503, "rev-vdW-DF2": 483, "PBEsol": 491}, "harmonic_with_D_per_cm": 495, "normal_intensity_km_per_mol": {"r²SCAN+rVV10": 0.0, "rev-vdW-DF2": 0.0, "PBEsol": 0.2}, "bond_Å": {"r²SCAN+rVV10": 2.051, "rev-vdW-DF2": 2.067, "PBEsol": 2.058}, "force_constant_eV_per_Å2": 14.2}], "strongest_left_out_for_their_coupling": ["torsion of OH on Si", "skeletal bend at SiH on two Cl and O"], "agreement": "rev-vdW-DF2's wavenumbers lie a mean 2.9% below r²SCAN+rVV10's, and it agrees on the order of 17 of 17 pairs of bands 20 to 200 cm⁻¹ apart. PBEsol's wavenumbers lie a mean 1.6% below r²SCAN+rVV10's, and it agrees on the order of 16 of 17 pairs of bands 20 to 200 cm⁻¹ apart.", "positions_Å": "Si71 10.30 0.66 13.19; Si72 8.24 6.46 13.48; Si74 7.40 1.85 13.64; O92 11.26 0.74 14.49; O95 8.38 5.10 14.37; H96 9.29 4.95 14.68; O97 7.32 2.76 14.94; H98 7.57 3.70 14.83; Si101 12.03 1.65 15.57; H102 12.82 0.82 16.47; Cl103 13.30 2.93 14.57; Cl104 10.70 2.76 16.63"}, "after_the_step": {"moving_atoms": "Si₄H₄O₄Cl", "modes_given": "17 of 39", "bands": [{"assignment": "O–H stretch of hydrogen-bonded OH on Si", "at": "O95 O105", "modes": 2, "harmonic_per_cm": {"r²SCAN+rVV10": 3474, "rev-vdW-DF2": 3311, "PBEsol": 3169}, "range_per_cm": [3462, 3475], "with_anharmonicity_per_cm": 3238, "harmonic_with_D_per_cm": 2532, "bond_Å": {"r²SCAN+rVV10": 0.979, "rev-vdW-DF2": 0.992, "PBEsol": 1.002}, "force_constant_eV_per_Å2": 41.5, "hydrogen_bond": "1.83 Å from H to O"}, {"assignment": "O–H stretch of hydrogen-bonded OH on Si", "at": "O97", "modes": 1, "harmonic_per_cm": {"r²SCAN+rVV10": 3212, "rev-vdW-DF2": 3047, "PBEsol": 2822}, "with_anharmonicity_per_cm": 2937, "harmonic_with_D_per_cm": 2345, "bond_Å": {"r²SCAN+rVV10": 0.991, "rev-vdW-DF2": 1.005, "PBEsol": 1.02}, "force_constant_eV_per_Å2": 36.4, "hydrogen_bond": "1.63 Å from H to O"}, {"assignment": "Si–H stretch of SiH on Cl and two O", "at": "Si101", "modes": 1, "harmonic_per_cm": {"r²SCAN+rVV10": 2315, "rev-vdW-DF2": 2250, "PBEsol": 2240}, "with_anharmonicity_per_cm": 2240, "harmonic_with_D_per_cm": 1667, "normal_intensity_km_per_mol": {"r²SCAN+rVV10": 42, "rev-vdW-DF2": 34, "PBEsol": 31}, "in_plane_intensity_km_per_mol": {"PBEsol": 32}, "bond_Å": {"r²SCAN+rVV10": 1.463, "rev-vdW-DF2": 1.474, "PBEsol": 1.479}, "force_constant_eV_per_Å2": 18.4}, {"assignment": "bend of OH on Si", "at": "O95 O97", "modes": 1, "harmonic_per_cm": {"r²SCAN+rVV10": 1223, "rev-vdW-DF2": 1231, "PBEsol": 1278}, "harmonic_with_D_per_cm": 875}, {"assignment": "antisymmetric Si–O stretch of O on two Si", "at": "O92", "modes": 1, "harmonic_per_cm": {"r²SCAN+rVV10": 1113, "rev-vdW-DF2": 1073, "PBEsol": 1089}, "harmonic_with_D_per_cm": 1109, "bond_Å": {"r²SCAN+rVV10": 1.619, "rev-vdW-DF2": 1.632, "PBEsol": 1.628}, "force_constant_eV_per_Å2": 26.5}, {"assignment": "bend of OH on Si", "at": "O95 O97", "modes": 1, "harmonic_per_cm": {"r²SCAN+rVV10": 1098, "rev-vdW-DF2": 1095, "PBEsol": 1130}, "harmonic_with_D_per_cm": 824}, {"assignment": "Si–O stretch of OH on Si", "at": "O97 O105", "share_percent": 57, "mixed_with": "bend of OH on Si (22%)", "modes": 1, "harmonic_per_cm": {"r²SCAN+rVV10": 1024, "rev-vdW-DF2": 1001, "PBEsol": 1031}, "bond_Å": {"r²SCAN+rVV10": 1.611, "rev-vdW-DF2": 1.623, "PBEsol": 1.618}, "force_constant_eV_per_Å2": 29.1}, {"assignment": "Si–O stretch of OH on Si", "at": "O97 O105", "share_percent": 77, "modes": 1, "harmonic_per_cm": {"r²SCAN+rVV10": 985, "rev-vdW-DF2": 959, "PBEsol": 979}, "bond_Å": {"r²SCAN+rVV10": 1.612, "rev-vdW-DF2": 1.623, "PBEsol": 1.616}, "force_constant_eV_per_Å2": 29.2}, {"assignment": "Si–O stretch of OH on Si", "at": "O95 O97", "share_percent": 55, "modes": 2, "harmonic_per_cm": {"r²SCAN+rVV10": 921, "rev-vdW-DF2": 893, "PBEsol": 914}, "range_per_cm": [908, 941], "by_field_per_cm": {"normal": 911, "in_plane": 922}, "bond_Å": {"r²SCAN+rVV10": 1.622, "rev-vdW-DF2": 1.634, "PBEsol": 1.633}, "force_constant_eV_per_Å2": 27.0}, {"assignment": "bend of SiH on Cl and two O", "at": "Si101", "share_percent": 68, "modes": 2, "harmonic_per_cm": {"r²SCAN+rVV10": 841, "rev-vdW-DF2": 802, "PBEsol": 800}, "range_per_cm": [833, 847], "by_field_per_cm": {"normal": 847, "in_plane": 834}}, {"assignment": "torsion of OH on Si", "at": "O97", "share_percent": 56, "mixed_with": "bend of OH on Si (16%)", "modes": 1, "harmonic_per_cm": {"r²SCAN+rVV10": 810, "rev-vdW-DF2": 817}}, {"assignment": "torsion of OH on Si", "at": "O95 O105", "coupling_percent": 7, "modes": 2, "harmonic_per_cm": {"r²SCAN+rVV10": 584, "rev-vdW-DF2": 587}, "range_per_cm": [575, 594], "by_field_per_cm": {"normal": 589, "in_plane": 582}, "harmonic_with_D_per_cm": 423}, {"assignment": "Si–Cl stretch of Cl on Si", "at": "Cl103", "mixed_with": "skeletal bend at SiH on Cl and two O (15%)", "coupling_percent": 8, "modes": 1, "harmonic_per_cm": {"r²SCAN+rVV10": 520, "rev-vdW-DF2": 495, "PBEsol": 500}, "harmonic_with_D_per_cm": 504, "normal_intensity_km_per_mol": {"r²SCAN+rVV10": 0.4, "rev-vdW-DF2": 1.3, "PBEsol": 0.2}, "bond_Å": {"r²SCAN+rVV10": 2.068, "rev-vdW-DF2": 2.09, "PBEsol": 2.085}, "force_constant_eV_per_Å2": 12.6}], "strongest_left_out_for_their_coupling": ["symmetric Si–O stretch of O on two Si", "skeletal bend at SiH on Cl and two O", "skeletal bend at Si on four O"], "agreement": "rev-vdW-DF2's wavenumbers lie a mean 2.4% below r²SCAN+rVV10's, and it agrees on the order of 18 of 19 pairs of bands 20 to 200 cm⁻¹ apart. PBEsol's wavenumbers lie a mean 2.6% below r²SCAN+rVV10's, and it agrees on the order of 15 of 15 pairs of bands 20 to 200 cm⁻¹ apart.", "positions_Å": "Si71 10.31 0.61 13.18; Si72 8.24 6.47 13.47; Si74 7.44 1.81 13.59; O92 11.18 0.74 14.54; O95 8.38 5.12 14.37; H96 9.29 4.99 14.71; O97 7.56 2.73 14.91; Si101 11.38 1.82 15.73; H102 11.73 1.10 16.97; Cl103 13.02 2.98 15.24; O105 10.15 2.84 15.88; H106 7.66 3.70 14.74; H107 9.22 2.61 15.68"}, "difference_spectrum": {"about": "r²SCAN+rVV10's harmonic spectrum of the moving groups alone, after the step less before, for a field along the normal, with Gaussian lines 20 cm⁻¹ wide at half height. These are its largest peaks above 960 cm⁻¹ that come from the bands given, each as the km/mol of one line of the same height. A band that only shifts makes a loss beside a gain, though one of the two can be too low or too weak to be listed. Gases aren't included. Nor are any groups that were held, whose intensities can change by as much or more, as an adsorbate screens or turns them.", "peaks": [{"per_cm": 3554, "mostly": "O–H stretch of hydrogen-bonded OH on Si"}, {"per_cm": 3475, "mostly": "O–H stretch of hydrogen-bonded OH on Si"}, {"per_cm": 3212, "mostly": "O–H stretch of hydrogen-bonded OH on Si"}, {"per_cm": 2335, "loss": 2.6, "mostly": "Si–H stretch of SiH on two Cl and O"}, {"per_cm": 2314, "mostly": "Si–H stretch of SiH on Cl and two O"}, {"per_cm": 1223, "mostly": "bend of OH on Si"}, {"per_cm": 1149, "mostly": "antisymmetric Si–O stretch of O on two Si"}, {"per_cm": 1113, "mostly": "antisymmetric Si–O stretch of O on two Si"}, {"per_cm": 1025, "mostly": "Si–O stretch of OH on Si"}, {"per_cm": 994, "mostly": "bend of OH on Si"}, {"per_cm": 972, "mostly": "Si–O stretch of OH on Si"}], "held_groups": "By PBEsol's forces in fields of ±0.1 V/Å, and with each bond as a local mode, the held bonds' stretches' summed normal intensity goes from 58 to 107 km/mol for 3 O–H."}, "run_times": ["r²SCAN+rVV10 relaxation in VASP, after a rough warm-up in PBEsol, 2 runs (104 to 105 atoms): 767 to 883 s each on 32 vCPUs (AMD EPYC).", "r²SCAN+rVV10 force constants and dipole derivatives by finite differences in VASP, after a rough warm-up in PBEsol, 11 runs (104 to 105 atoms): 927 to 5,338 s each on 32 vCPUs (AMD EPYC, Intel Xeon).", "rev-vdW-DF2 relaxation in VASP, after a rough warm-up in PBEsol, 2 runs (104 to 105 atoms): 1,174 to 1,423 s each on 16 vCPUs (AMD EPYC).", "rev-vdW-DF2 force constants and dipole derivatives by finite differences in VASP, after a rough warm-up in PBEsol, 9 runs (104 to 105 atoms): 724 to 6,785 s each on 16 vCPUs (AMD EPYC).", "PBEsol relaxation in VASP, after a rough warm-up in PBEsol, 2 runs (104 to 105 atoms): 885 to 1,188 s each on 16 vCPUs (AMD EPYC, Intel Xeon).", "PBEsol force constants and dipole derivatives by finite differences in VASP, after a rough warm-up in PBEsol, 9 runs (104 to 105 atoms): 408 to 2,184 s each on 16 vCPUs (AMD EPYC, Intel Xeon).", "PBEsol Born charges by perturbation theory in VASP, after a rough warm-up in PBEsol, 2 runs (104 to 105 atoms): 1,790 to 4,490 s each on 16 vCPUs (AMD EPYC).", "PBEsol forces in two fields along the normal in VASP, after a rough warm-up in PBEsol, 2 runs (104 to 105 atoms): 259 to 302 s each on 16 vCPUs (AMD EPYC)."]}